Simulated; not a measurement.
{"formula": "TlZnAsO4", "space_group": "P2_1", "property": "Raman spectrum", "method": {"name": "harmonic modes at Γ, from force constants, Born charges and Raman tensors by perturbation theory in r²SCAN, with Placzek's formula for a powder's areas at 532 nm and 300 K, off resonance", "program": "The DFT code, with our own scripts for the modes, their symmetries and their areas", "known_error": "In our tests on 40 insulators, half of 110 measured Raman lines were met within 1.4%, and nine in ten within 7%; the line of largest area was the one that is measured strongest in 8 of 10 crystals (whose spectra we took from memory), and no efficiency was set against a measured one."}, "notes": ["Strongest means of largest area. Widths aren't calculated, and a narrow line may stand taller.", "Only a few kinds of bond are examined in naming a mode's motion, so it may also stretch others.", "The vibrations are calculated without spin–orbit coupling, which can shift them with such heavy atoms.", "Stability away from Γ wasn't calculated.", "The remaining notes are on the crystal's structure and ground state.", "The gap in r²SCAN is typically 20 to 30% too narrow, by our tests.", "With spin–orbit coupling a gap in r²SCAN is usually too narrow, so it needn't be nearer the real one than the gap without."], "caution": "Some of these results are doubtful; see the notes after them.", "structure": {"cell": {"a": 8.949, "b": 5.645, "c": 8.924, "beta": 91.25}, "sites": [["Tl", "2a", 0.0023, 0, 0.3243], ["Tl", "2a", 0.4972, 0.9659, 0.1874], ["Zn", "2a", 0.172, 0.9521, 0.9268], ["Zn", "2a", 0.3218, 0.4826, 0.4012], ["As", "2a", 0.19, 0.4561, 0.0647], ["As", "2a", 0.313, 0.9817, 0.6009], ["O", "2a", 0.0209, 0.4902, 0.9776], ["O", "2a", 0.1713, 0.3922, 0.2483], ["O", "2a", 0.1799, 0.8779, 0.716], ["O", "2a", 0.2772, 0.2717, 0.5661], ["O", "2a", 0.2853, 0.2378, 0.9782], ["O", "2a", 0.2854, 0.7117, 0.0415], ["O", "2a", 0.3015, 0.8231, 0.44], ["O", "2a", 0.4821, 0.9533, 0.6875]], "relaxed_in": "r²SCAN", "starting_structure": "a calculated one from the Materials Project"}, "values": {"lines_allowed_by_symmetry": 81, "strongest_line_cm-1": 835, "strongest_line_percent_of_area": 14, "strongest_line_efficiency_1e-9_per_cm_per_sr": 99, "total_efficiency_1e-9_per_cm_per_sr": 710, "lines": [{"frequency_cm-1": 33, "symmetry": "A", "area_percent_of_strongest": null, "kinetic_energy_and_motion": "Tl 93%"}, {"frequency_cm-1": 34, "symmetry": "B", "area_percent_of_strongest": null, "kinetic_energy_and_motion": "Tl 90%"}, {"frequency_cm-1": 35, "symmetry": "A", "area_percent_of_strongest": null, "kinetic_energy_and_motion": "Tl 75%"}, {"frequency_cm-1": 39, "symmetry": "A", "area_percent_of_strongest": null, "kinetic_energy_and_motion": "Tl 91%"}, {"frequency_cm-1": 41, "symmetry": "B", "area_percent_of_strongest": null, "kinetic_energy_and_motion": "Tl 88%"}, {"frequency_cm-1": 43, "symmetry": "A", "area_percent_of_strongest": null, "kinetic_energy_and_motion": "Tl 77%"}, {"frequency_cm-1": 46, "symmetry": "B", "area_percent_of_strongest": null, "kinetic_energy_and_motion": "Tl 70%"}, {"frequency_cm-1": 48, "symmetry": "B", "area_percent_of_strongest": null, "kinetic_energy_and_motion": "Tl 94%"}, {"frequency_cm-1": 52, "symmetry": "B", "area_percent_of_strongest": 15, "kinetic_energy_and_motion": "Zn 28%, Tl 26%, O 23%"}, {"frequency_cm-1": 54, "symmetry": "A", "area_percent_of_strongest": 7, "kinetic_energy_and_motion": "Tl 86%"}, {"frequency_cm-1": 55, "symmetry": "A", "area_percent_of_strongest": 21, "kinetic_energy_and_motion": "Tl 35%, O 26%, Zn 21%"}, {"frequency_cm-1": 56, "symmetry": "B", "area_percent_of_strongest": 10, "kinetic_energy_and_motion": "Tl 33%, O 31%, Zn 19%"}, {"frequency_cm-1": 60, "symmetry": "A", "area_percent_of_strongest": 4, "kinetic_energy_and_motion": "O 28%, Tl 26%, As 24%"}, {"frequency_cm-1": 62, "symmetry": "A", "area_percent_of_strongest": 14, "kinetic_energy_and_motion": "Tl 50%, O 20%, As 16%"}, {"frequency_cm-1": 65, "symmetry": "B", "area_percent_of_strongest": 11, "kinetic_energy_and_motion": "Tl 49%, Zn 18%, O 17%"}, {"frequency_cm-1": 74, "symmetry": "B", "area_percent_of_strongest": 10, "kinetic_energy_and_motion": "Zn 34%, O 23%, As 23%"}, {"frequency_cm-1": 83, "symmetry": "A", "area_percent_of_strongest": 7, "kinetic_energy_and_motion": "Zn 41%, O 29%, As 29%"}, {"frequency_cm-1": 85, "symmetry": "B", "area_percent_of_strongest": 16, "kinetic_energy_and_motion": "O 83%; turns AsO₄ groups"}, {"frequency_cm-1": 94, "symmetry": "A", "area_percent_of_strongest": 18, "kinetic_energy_and_motion": "O 59%, Zn 22%, As 16%"}, {"frequency_cm-1": 95, "symmetry": "B", "area_percent_of_strongest": 1, "kinetic_energy_and_motion": "Zn 31%, O 29%, As 21%"}, {"frequency_cm-1": 102, "symmetry": "A", "area_percent_of_strongest": 6, "kinetic_energy_and_motion": "O 67%, Zn 21%; turns AsO₄ groups"}, {"frequency_cm-1": 107, "symmetry": "A", "area_percent_of_strongest": 6, "kinetic_energy_and_motion": "O 40%, Zn 34%, As 25%"}, {"frequency_cm-1": 118, "symmetry": "B", "area_percent_of_strongest": 10, "kinetic_energy_and_motion": "O 80%; turns AsO₄ groups"}, {"frequency_cm-1": 120, "symmetry": "A", "area_percent_of_strongest": 8, "kinetic_energy_and_motion": "O 83%; turns AsO₄ groups"}, {"frequency_cm-1": 124, "symmetry": "A", "area_percent_of_strongest": 2, "kinetic_energy_and_motion": "O 65%, As 18%, Zn 16%"}, {"frequency_cm-1": 127, "symmetry": "B", "area_percent_of_strongest": "<1", "kinetic_energy_and_motion": "O 40%, Zn 39%, As 19%"}, {"frequency_cm-1": 131, "symmetry": "A", "area_percent_of_strongest": 5, "kinetic_energy_and_motion": "Zn 52%, O 33%"}, {"frequency_cm-1": 143, "symmetry": "B", "area_percent_of_strongest": "<1", "kinetic_energy_and_motion": "Zn 44%, O 30%, As 25%"}, {"frequency_cm-1": 156, "symmetry": "B", "area_percent_of_strongest": 4, "kinetic_energy_and_motion": "O 45%, Zn 42%"}, {"frequency_cm-1": 159, "symmetry": "A", "area_percent_of_strongest": 4, "kinetic_energy_and_motion": "Zn 46%, O 37%, As 17%"}, {"frequency_cm-1": 179, "symmetry": "B", "area_percent_of_strongest": 2, "kinetic_energy_and_motion": "O 54%, Zn 30%, As 15%"}, {"frequency_cm-1": 189, "symmetry": "A", "area_percent_of_strongest": "<1", "kinetic_energy_and_motion": "O 37%, As 35%, Zn 27%; shifts AsO₄ groups"}, {"frequency_cm-1": 197, "symmetry": "B", "area_percent_of_strongest": 4, "kinetic_energy_and_motion": "O 55%, Zn 35%"}, {"frequency_cm-1": 198, "symmetry": "A", "area_percent_of_strongest": 4, "kinetic_energy_and_motion": "Zn 44%, O 41%"}, {"frequency_cm-1": 209, "symmetry": "B", "area_percent_of_strongest": 3, "kinetic_energy_and_motion": "Zn 37%, As 36%, O 27%"}, {"frequency_cm-1": 219, "symmetry": "A", "area_percent_of_strongest": 6, "kinetic_energy_and_motion": "Zn 41%, O 35%, As 23%"}, {"frequency_cm-1": 223, "symmetry": "B", "area_percent_of_strongest": 2, "kinetic_energy_and_motion": "Zn 42%, O 37%, As 21%"}, {"frequency_cm-1": 233, "symmetry": "B", "area_percent_of_strongest": 3, "kinetic_energy_and_motion": "O 66%, Zn 19%"}, {"frequency_cm-1": 234, "symmetry": "A", "area_percent_of_strongest": 3, "kinetic_energy_and_motion": "O 70%, Zn 24%"}, {"frequency_cm-1": 254, "symmetry": "A", "area_percent_of_strongest": 14, "kinetic_energy_and_motion": "O 53%, Zn 27%, As 20%"}, {"frequency_cm-1": 261, "symmetry": "A", "area_percent_of_strongest": 28, "kinetic_energy_and_motion": "O 75%"}, {"frequency_cm-1": 268, "symmetry": "B", "area_percent_of_strongest": 2, "kinetic_energy_and_motion": "O 63%, Zn 23%"}, {"frequency_cm-1": 281, "symmetry": "B", "area_percent_of_strongest": 1, "kinetic_energy_and_motion": "O 64%, As 18%, Zn 17%"}, {"frequency_cm-1": 295, "symmetry": "A", "area_percent_of_strongest": 11, "kinetic_energy_and_motion": "O 70%, As 16%; bends AsO₄ groups"}, {"frequency_cm-1": 304, "symmetry": "A", "area_percent_of_strongest": 10, "kinetic_energy_and_motion": "O 75%, As 20%; bends AsO₄ groups"}, {"frequency_cm-1": 315, "symmetry": "B", "area_percent_of_strongest": 11, "kinetic_energy_and_motion": "O 80%, As 17%; bends AsO₄ groups"}, {"frequency_cm-1": 325, "symmetry": "B", "area_percent_of_strongest": 3, "kinetic_energy_and_motion": "O 83%; bends AsO₄ groups"}, {"frequency_cm-1": 335, "symmetry": "A", "area_percent_of_strongest": 7, "kinetic_energy_and_motion": "O 64%, As 29%; bends AsO₄ groups"}, {"frequency_cm-1": 358, "symmetry": "B", "area_percent_of_strongest": 2, "kinetic_energy_and_motion": "O 74%, Zn 17%; turns AsO₄ groups"}, {"frequency_cm-1": 365, "symmetry": "B", "area_percent_of_strongest": 1, "kinetic_energy_and_motion": "O 83%; bends AsO₄ groups"}, {"frequency_cm-1": 378, "symmetry": "A", "area_percent_of_strongest": 11, "kinetic_energy_and_motion": "O 85%"}, {"frequency_cm-1": 390, "symmetry": "B", "area_percent_of_strongest": 15, "kinetic_energy_and_motion": "O 84%; bends AsO₄ groups"}, {"frequency_cm-1": 394, "symmetry": "A", "area_percent_of_strongest": 30, "kinetic_energy_and_motion": "O 92%; bends AsO₄ groups"}, {"frequency_cm-1": 413, "symmetry": "B", "area_percent_of_strongest": 2, "kinetic_energy_and_motion": "O 75%, As 19%; bends AsO₄ groups"}, {"frequency_cm-1": 422, "symmetry": "A", "area_percent_of_strongest": 5, "kinetic_energy_and_motion": "O 70%, As 17%; bends AsO₄ groups"}, {"frequency_cm-1": 427, "symmetry": "A", "area_percent_of_strongest": 14, "kinetic_energy_and_motion": "O 83%; bends AsO₄ groups"}, {"frequency_cm-1": 433, "symmetry": "B", "area_percent_of_strongest": 7, "kinetic_energy_and_motion": "O 90%; bends AsO₄ groups"}, {"frequency_cm-1": 440, "symmetry": "A", "area_percent_of_strongest": 13, "kinetic_energy_and_motion": "O 79%, As 16%; bends AsO₄ groups"}, {"frequency_cm-1": 446, "symmetry": "B", "area_percent_of_strongest": 4, "kinetic_energy_and_motion": "O 79%; bends AsO₄ groups"}, {"frequency_cm-1": 456, "symmetry": "A", "area_percent_of_strongest": 12, "kinetic_energy_and_motion": "O 78%; bends AsO₄ groups"}, {"frequency_cm-1": 476, "symmetry": "B", "area_percent_of_strongest": 2, "kinetic_energy_and_motion": "O 78%; bends AsO₄ groups"}, {"frequency_cm-1": 480, "symmetry": "B", "area_percent_of_strongest": 3, "kinetic_energy_and_motion": "O 82%; bends AsO₄ groups"}, {"frequency_cm-1": 481, "symmetry": "A", "area_percent_of_strongest": 6, "kinetic_energy_and_motion": "O 81%; bends AsO₄ groups"}, {"frequency_cm-1": 492, "symmetry": "B", "area_percent_of_strongest": 3, "kinetic_energy_and_motion": "O 83%; bends AsO₄ groups"}, {"frequency_cm-1": 517, "symmetry": "A", "area_percent_of_strongest": 8, "kinetic_energy_and_motion": "O 84%; bends AsO₄ groups"}, {"frequency_cm-1": 786, "symmetry": "A", "area_percent_of_strongest": 2, "kinetic_energy_and_motion": "O 80%, As 20%; stretches As–O antisymmetrically"}, {"frequency_cm-1": 787, "symmetry": "B", "area_percent_of_strongest": 6, "kinetic_energy_and_motion": "O 80%, As 20%; stretches As–O antisymmetrically"}, {"frequency_cm-1": 795, "symmetry": "B", "area_percent_of_strongest": 3, "kinetic_energy_and_motion": "O 82%, As 17%; stretches As–O antisymmetrically"}, {"frequency_cm-1": 797, "symmetry": "A", "area_percent_of_strongest": 2, "kinetic_energy_and_motion": "O 82%, As 17%; stretches As–O antisymmetrically"}, {"frequency_cm-1": 798, "symmetry": "A", "area_percent_of_strongest": 17, "kinetic_energy_and_motion": "O 83%, As 17%; stretches As–O antisymmetrically"}, {"frequency_cm-1": 803, "symmetry": "B", "area_percent_of_strongest": 1, "kinetic_energy_and_motion": "O 82%, As 18%; stretches As–O antisymmetrically"}, {"frequency_cm-1": 804, "symmetry": "A", "area_percent_of_strongest": 2, "kinetic_energy_and_motion": "O 82%, As 18%; stretches As–O antisymmetrically"}, {"frequency_cm-1": 808, "symmetry": "B", "area_percent_of_strongest": 3, "kinetic_energy_and_motion": "O 82%, As 17%; stretches As–O antisymmetrically"}, {"frequency_cm-1": 819, "symmetry": "A", "area_percent_of_strongest": 14, "kinetic_energy_and_motion": "O 84%, As 16%; stretches As–O antisymmetrically"}, {"frequency_cm-1": 823, "symmetry": "B", "area_percent_of_strongest": 4, "kinetic_energy_and_motion": "O 99%; stretches As–O symmetrically"}, {"frequency_cm-1": 825, "symmetry": "A", "area_percent_of_strongest": 93, "kinetic_energy_and_motion": "O 94%; stretches As–O"}, {"frequency_cm-1": 833, "symmetry": "B", "area_percent_of_strongest": 3, "kinetic_energy_and_motion": "O 90%; stretches As–O"}, {"frequency_cm-1": 835, "symmetry": "A", "area_percent_of_strongest": 100, "kinetic_energy_and_motion": "O 94%; stretches As–O"}, {"frequency_cm-1": 837, "symmetry": "B", "area_percent_of_strongest": 5, "kinetic_energy_and_motion": "O 91%; stretches As–O"}, {"frequency_cm-1": 849, "symmetry": "A", "area_percent_of_strongest": 28, "kinetic_energy_and_motion": "O 87%; stretches As–O"}, {"frequency_cm-1": 867, "symmetry": "B", "area_percent_of_strongest": "<1", "kinetic_energy_and_motion": "O 82%, As 18%; stretches As–O antisymmetrically"}], "optical_modes_by_where_symmetry_allows_them": {"Raman and infrared": "41A + 40B"}, "mean_electronic_permittivity": 3.54}, "ground_state": {"method": "r²SCAN", "program": "dft", "energy_above_hull_meV_per_atom": 0, "magnetic_order": "none"}, "notes_on_the_results": {"notes": ["Its lines under 50 cm⁻¹ aren't counted among the strongest, in the shares or in the efficiencies. They lie close to the laser's own line, and their areas go nearly as the inverse square of an unsure frequency. As calculated, and in percent of the strongest line above 50 cm⁻¹, those areas are 4 at 33, 4 at 34, 11 at 35, 14 at 39, 3 at 41, 3 at 43, 2 at 46 and 13 at 48 cm⁻¹.", "The line at 825 cm⁻¹ is 93% as strong as the strongest, so a small error could make them change places.", "In the vibration at 835 cm⁻¹, with the largest move of an atom taken as 0.1 Å, the first-order changes of length include −0.04 to +0.11 Å for As–O (1.69 to 1.70 Å long) and −0.07 to +0.02 Å for Zn–O (1.93 to 1.97 Å long, and changing most at 1.93).", "For the three strongest lines above 50 cm⁻¹, the sites with at least 15% of the kinetic energy are: O3 (57%) in the A line at 835 cm⁻¹; O6 (43%) and O5 (35%) in the A line at 825 cm⁻¹; O7 (51%) and O8 (20%) in the A line at 394 cm⁻¹. An element's sites are numbered in the structure's order.", "Polar modes are given at their transverse frequencies, with only the Raman area that is scattered within about 15 cm⁻¹ of those. Their longitudinal and oblique waves scatter at other frequencies, up to 881 cm⁻¹, and are left out of the lines, the total and the shares."]}, "run_times": {"this_property": ["r²SCAN DFPT Γ-point phonons, permittivity and Born charges with their ground state (28 atoms, 24 k-points, further k-points of its own for the field's response): 3.2 min on 16 vCPUs (Intel Xeon).", "r²SCAN DFPT Raman tensors and χ⁽²⁾ with their ground state (28 atoms, 12 k-points, 36-point k-mesh for the density and further k-points of its own for the field's response): 5.7 min on 16 vCPUs (Intel Xeon).", "Together these used 2.4 vCPU-hours."]}}